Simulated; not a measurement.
{"formula": "K2In2Sb2O", "space_group": "C2/m", "property": "band gap", "method": {"name": "HSE06, without phonons or spin–orbit coupling, but for the values that name the coupling", "program": "dft", "known_error": "In our tests on 150 semiconductors to which it gave 1 to 4 eV, HSE06 missed the measured gap by 0.3 eV on average, and was up to about 1 eV too narrow in ionic ones."}, "notes": ["HSE06's band edges were sought on its k-mesh, at points where the ground state's bands lie at or near their edges, and where its own levels pointed to a narrower gap. So a place that symmetry doesn't fix is usually taken from those bands, and is only rough.", "The change that spin–orbit coupling makes to the gap is from HSE06 made self-consistent with it.", "In our tests on 16 gaps under 4 eV, HSE06 with the coupling was 0.2 eV narrower than measured on average, and it can be 1 eV narrower in an ionic crystal.", "Coordinates of k are in the reciprocal axes of the conventional cell."], "structure": {"cell": {"a": 13.295, "b": 4.472, "c": 7.849, "beta": 120.81}, "sites": [["K", "4i", 0.4587, 0, 0.7231], ["In", "4i", 0.1747, 0, 0.0717], ["Sb", "4i", 0.1871, 0, 0.7089], ["O", "2a", 0, 0, 0]], "relaxed_in": "r²SCAN+rVV10", "starting_structure": "a calculated one from the Alexandria database"}, "values": {"band_gap_eV": 1.06, "gap_type": "indirect", "valence_top_at": "near k = (0.59, 0, 0.06)", "conduction_bottom_at": "near k = (0.68, 0, −0.71)", "least_direct_gap_eV": 1.16, "least_direct_gap_at": "near k = (0.74, 0, 0.23)", "band_gap_with_spin_orbit_eV": 0.98, "least_direct_gap_with_spin_orbit_eV": 1.1}, "ground_state": {"method": "r²SCAN+rVV10", "program": "dft", "energy_above_hull_meV_per_atom": 52, "band_gap_eV": 0.79, "band_gap_with_spin_orbit_eV": 0.72, "magnetic_order": "none"}, "notes_on_the_results": {"notes": ["At their nearest, the two edges' k-points lie 0.25 Å⁻¹ apart."]}, "run_times": {"this_property": ["HSE06 single point with band energies, 2 runs (7 atoms): 7 s (30 k-points, bands at 3 k-points) and 21 s (72 k-points, bands at 6 k-points) on 16 vCPUs (Intel Xeon).", "HSE06+SOC single point with band energies (7 atoms, 30 k-points, bands at 3 k-points): 65 s on 16 vCPUs (Intel Xeon).", "Together these used 25 vCPU-minutes."]}}